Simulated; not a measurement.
{"formula": "Co2FeGa", "space_group": "Fm-3m", "property": "relaxed structure and ground state", "method": {"name": "LAK", "program": "VASP 6.6.1", "in_general": "The crystal is relaxed with density functional theory in VASP, a plane-wave PAW code, using LAK, a meta-GGA functional, with spin. DFT starts from a learned potential's guess (PET-MAD or PET-OMat) where that lies near the starting structure, and from the starting structure too where the guess goes far. A few collinear magnetic orders are tried wherever a moment survives, and the relaxation keeps the starting symmetry unless such an order lowers it. All this is at 0 K, for perfectly ordered crystals, without zero-point energy, spin–orbit coupling, a Hubbard U or long-range dispersion forces. VASP gives the energies, forces and stresses, and our own optimiser moves the atoms and the cell, with the stress corrected for the finite cutoff."}, "structure": {"cell": {"a": 5.789}, "sites": [["Co", "8c", 0.25, 0.25, 0.25], ["Fe", "4a", 0, 0, 0], ["Ga", "4b", 0.5, 0.5, 0.5]], "relaxed_in": "LAK", "starting_structure": "a measured one from the Crystallography Open Database", "before_relaxation": {"space_group": "Fm-3m", "cell": {"a": 5.737}, "sites": [["Co", "8c", 0.25, 0.25, 0.25], ["Fe", "4a", 0, 0, 0], ["Ga", "4b", 0.5, 0.5, 0.5]]}}, "values": {"volume_Å3_per_atom": 12.12, "density_g_per_cm3": 8.34, "formation_energy_eV_per_atom": -0.168, "band_gap_eV": 0.0, "magnetic_order": "ferromagnetic", "net_spin_moment_μB_per_formula_unit": 5.63, "largest_atomic_spin_moment_μB": 3.11}, "measured": ["Measured at an unlisted temperature: a = 5.737 Å (Buschow et al., Journal of Magnetism and Magnetic Materials 38, 1, 1983; COD 1524168). The relaxed volume is 2.7% larger."], "notes_on_the_results": {"notes": ["Relaxed Co₂FeGa: space group Fm-3m, 4 atoms in the primitive cell, 12.12 Å³ per atom, 8.34 g/cm³", "Neighbours: Co has 4 Fe at 2.51 Å, 4 Ga at 2.51 Å and 6 Co at 2.89 Å. Fe has 8 Co at 2.51 Å and 6 Ga at 2.89 Å. Ga has 8 Co at 2.51 Å and 6 Fe at 2.89 Å.", "Formation energy: −0.168 eV per atom, from ferromagnetic fcc Co (space group Fm-3m; LAK puts this form 66 meV per atom lower than hcp Co), ferromagnetic bcc Fe (space group Im-3m) and α-Ga (space group Cmce).", "Magnetism: ferromagnetic, with a net moment of 5.63 μB per formula unit (μ₀M = 1.352 T). The moments within atomic spheres, whose radii are about 0.4 of each atom's shortest bond and so grow with it, are Co 1.60, Fe 3.11, Ga −0.07 μB.", "This is the lowest state found from nine collinear starts. On the structure relaxed from parallel spins, rougher runs with fewer k-points give the states these energies in meV per Co or Fe atom, by the share of pairs that are opposed: parallel, 0; 1/4 of Co–Fe at 2.51 Å and 1/3 of Co–Co at 2.90 Å, +115; 1/4 of Co–Fe at 2.51 Å and half of Co–Co at 2.90 Å, +130. With each relaxed and with the full k-points, the best other state of short period lies 117 meV per Co or Fe atom higher. An order that turns over less often, as with two layers up and two down, or unevenly, as with one spin in four, lies closer to parallel spins, at +88 meV per Co or Fe atom with the full k-points, but isn't counted as the best other state. The list leaves out further states, from +271 up.", "Band gap (LAK): none, so it is a metal. The density of states at the Fermi level, averaged over about 0.1 eV, is 0.72 per eV per atom. Its spin polarisation is 56%, in favour of the minority spin."]}, "run_times": {"this_calculation": ["VASP, LAK single point, 9 runs (light settings): from 73 s (4 atoms, 5×5×5 k-mesh, spin-polarised) to 22 min (4 atoms, 8×8×8 k-mesh, spin-polarised) on 4 vCPUs, summing to 58 min.", "VASP, LAK single point, 3 runs (spin-polarised): from 11 min (8 atoms, 500 k-points) to 31 min (16 atoms, 240 k-points) on 16 vCPUs, summing to 64 min.", "The learned potential PET-OMat, finite-difference Hessian to precondition DFT's relaxation, 6 runs: from 9 s (4 atoms) to 13 s (8 atoms) on 4 vCPUs (AMD EPYC), summing to 70 s.", "VASP, LAK relaxation (4 atoms, 432 k-points, spin-polarised, 4 steps): 6.7 min on 4 vCPUs (AMD EPYC).", "VASP, LAK relaxation, 4 runs (spin-polarised): from 11 min (4 atoms, 13×13×13 k-mesh, 3 steps) to 1.7 h (16 atoms, 108 k-points, 8 steps) on 16 vCPUs, summing to 2.7 h.", "VASP, LAK relaxation (16 atoms, 240 k-points, spin-polarised, 6 steps): 73 min on 32 vCPUs (AMD EPYC).", "VASP, LAK single point with band energies (4 atoms, 13×13×13 k-mesh, bands at 96 k-points, spin-polarised): 3.9 min on 16 vCPUs (AMD EPYC).", "Together these used 105 vCPU-hours."]}}